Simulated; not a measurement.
{"formula": "VRh4Ir", "space_group": "Cmmm", "property": "band gap", "method": {"name": "HSE06, without phonons or spin–orbit coupling", "program": "dft", "known_error": "In our tests HSE06 closed several narrow gaps, of up to 0.3 eV, and an optical one of 0.75 eV. A zero can also be false where the real crystal has a lower symmetry."}, "structure": {"cell": {"a": 3.794, "b": 11.341, "c": 3.8}, "sites": [["V", "2a", 0, 0, 0], ["Rh", "4i", 0, 0.3389, 0], ["Rh", "4j", 0, 0.1632, 0.5], ["Ir", "2c", 0.5, 0, 0.5]], "relaxed_in": "r²SCAN", "starting_structure": "a calculated one from the Alexandria database"}, "values": {"band_gap_eV": 0.0, "band_gap_with_spin_orbit_eV": null}, "ground_state": {"method": "r²SCAN", "program": "dft", "energy_above_hull_meV_per_atom": 0, "band_gap_eV": 0.0, "band_gap_with_spin_orbit_eV": 0.0, "magnetic_order": "none"}, "notes_on_the_results": {"notes": ["HSE06 with spin–orbit coupling wasn't run, since so plain a metal would have no gap with it either."]}, "run_times": {"this_property": ["HSE06 single point with band energies (6 atoms, 300 k-points, bands at 11 k-points): 38 s on 16 vCPUs (Intel Xeon)."]}}